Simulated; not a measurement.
{"formula": "NaCaScBr6", "space_group": "P-31c", "property": "relaxed structure and formation energy", "method": {"name": "r²SCAN+rVV10", "program": "dft"}, "notes": ["A learned potential took the relaxation's first steps, and DFT finished it. No distortion of lower symmetry was looked for, except any that an order of spins or orbitals brings, so the crystal may be unstable against one.", "The hull is built from a list of measured and predicted phases of these elements, in the same method. Most of those were relaxed by a learned potential and then loosely by DFT, which in a few left the potential's cell as it was.", "In our tests the cohesive energies of 22 transition metals missed by 0.4 eV per atom on average, and a compound carries its elements' errors in proportion.", "The formation energy is relative to bcc Na, fcc Ca, hcp Sc (ferromagnetic in r²SCAN+rVV10, unlike the real metal; the moments lower that metal by about 40 meV per Sc atom) and solid Br₂.", "Our list of phases has no other structure of this formula, so none was compared.", "The gap of a halide in r²SCAN+rVV10 is typically 25 to 35% too narrow, by our tests."], "values": {"formation_energy_eV_per_atom": -2.027, "energy_above_hull_meV_per_atom": 8, "cohesive_energy_eV_per_atom": 3.85, "band_gap_eV": 3.51, "gap_is_direct": false, "least_direct_gap_eV": 3.6, "density_g_per_cm3": 3.59, "volume_Å3_per_atom": 30.2, "magnetic_order": "none", "dimensions_of_bonding": 3, "is_polar": false, "nearest_neighbours_Å": {"Sc–Br": 2.65, "Ca–Br": 2.87, "Na–Br": 2.96}, "neighbours": {"Na": "6 Br at 2.96 Å [NaBr₆ octahedron]", "Ca": "6 Br at 2.87 Å [CaBr₆ octahedron, angles 81 to 94°]", "Sc": "6 Br at 2.65 Å [ScBr₆ octahedron]", "Br": "1 Sc at 2.65 Å, 1 Ca at 2.87 Å and 1 Na at 2.96 Å"}, "lowest_mixture_of_other_formulas": [{"formula": "ScBr3", "space_group": "R-3", "share_of_atoms": 0.444, "formation_energy_eV_per_atom": -1.954, "structure_is_by_analogy": true}, {"formula": "CaBr2", "space_group": "R-3m", "share_of_atoms": 0.333, "formation_energy_eV_per_atom": -2.298, "structure_is_from": "Alexandria"}, {"formula": "NaBr", "space_group": "Fm-3m", "share_of_atoms": 0.222, "formation_energy_eV_per_atom": -1.8, "structure_is_from": "the Materials Project"}], "energy_above_that_mixture_meV_per_atom": 8}, "structure": {"cell": {"a": 7.04, "c": 12.665}, "sites": [["Na", "2b", 0, 0, 0], ["Ca", "2c", "1/3", "2/3", 0.25], ["Sc", "2d", "2/3", "1/3", 0.25], ["Br", "12i", 0.0238, 0.3628, 0.6281]], "relaxed_in": "r²SCAN+rVV10", "before_relaxation": {"source": "a calculated one from the Alexandria database", "space_group": "P-31c", "cell": {"a": 7.175, "c": 13.107}, "sites": [["Na", "2b", 0, 0, 0], ["Ca", "2c", "1/3", "2/3", 0.25], ["Sc", "2d", "2/3", "1/3", 0.25], ["Br", "12i", 0.0248, 0.3676, 0.6316]]}}, "notes_on_the_results": {"notes": ["Through its 6 Br, Na shares corners with 6 Ca and 6 Sc. Through its 6 Br, Ca shares edges with 3 Sc, and corners with 6 Na. Through its 6 Br, Sc shares edges with 3 Ca, and corners with 6 Na.", "The CaBr₂ in the mixture lies 7 meV per atom below a measured form, which is in space group Pnnm (COD 4031227).", "No moments survive from a start with parallel spins.", "The band gap is indirect, from Γ to M. The least direct gap lies at Γ."], "on_the_method": {"known_error": "On compounds with a large volume per atom in our tests, it missed measured formation enthalpies by 0.06 eV per atom and volumes by 1.7% on average. Its competing phases and elements may have used any of our builds. Put on one zero, their energies agreed within 0.13 meV per atom in nine of ten, but about one magnetic run in fifty ended in another state."}}, "run_times": {"relaxation_and_ground_state": ["The learned potential PET-MAD, first guess at the structure, which DFT may not use (18 atoms): 16 s on 4 vCPUs (AMD EPYC).", "r²SCAN+rVV10 single point, 2 runs (18 atoms): 11 s (75 k-points) and 30 s (32 k-points, spin-polarised) on 4 vCPUs.", "r²SCAN+rVV10 relaxation (18 atoms, 32 k-points, 4 steps): 10 s on 16 vCPUs (AMD EPYC).", "r²SCAN+rVV10 single point with band energies, 2 runs (18 atoms, 32 k-points): 5 s (bands at 21 k-points) and 9 s (bands at 25 k-points) on 16 vCPUs (AMD EPYC).", "Together these used 10 vCPU-minutes."]}}